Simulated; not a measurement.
{"formula": "La3TlC", "space_group": "Pm-3m", "property": "electric field gradients and quadrupole couplings", "method": {"name": "r²SCAN", "program": "dft", "known_error": "In our tests on 74 crystals, 83 quadrupole couplings of various elements lay typically 10% from the measured ones, and within 25% four times in five, though small ones can be far off."}, "notes": ["The gradients are for atoms at rest. Vzz is the tensor's principal value of largest size. A coupling is the size of eQVzz/h, for the isotope's tabulated quadrupole moment Q (Stone, IAEA, INDC(NDS)-0833, 2021).", "Spin–orbit coupling is left out, which can move the gradients at and beside Tl. In our tests it moved some heavy elements' by next to nothing, and Bi's in Bi₂Se₃ by over half."], "structure": {"cell": {"a": 5.244}, "sites": [["La", "3c", 0, 0.5, 0.5], ["Tl", "1a", 0, 0, 0], ["C", "1b", 0.5, 0.5, 0.5]], "relaxed_in": "r²SCAN", "starting_structure": "a calculated one from the Materials Project"}, "values": {"sites": {"La": {"Vzz_1e21_V_per_m2": -32.8, "asymmetry": 0.0, "Vzz_axis": "along ⟨100⟩ (towards a neighbouring C)", "isotope": "139La", "quadrupole_coupling_size_MHz": 163, "highest_NQR_line_MHz": 35.0}, "Tl": {"Vzz_1e21_V_per_m2": 0.0}, "C": {"Vzz_1e21_V_per_m2": 0.0}}}, "ground_state": {"method": "r²SCAN", "program": "dft", "energy_above_hull_meV_per_atom": 0, "magnetic_order": "none"}, "notes_on_the_results": {"notes": ["Among the atoms of La, Vzz lies along 3 different directions."]}, "run_times": {"this_property": ["r²SCAN single point with electric field gradients, 2 runs (5 atoms): 9 s (1,372 k-points) and 13 s (2,916 k-points) on 4 vCPUs (AMD EPYC)."]}}